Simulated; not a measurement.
{"formula": "Ti3O5", "space_group": "Cmcm", "property": "surface energy and band edges", "of": {"face": "(0 2 3)", "termination": "O, with O at 0.43 Å, O at 0.63 Å and TiO at 0.86 Å beneath it as cut"}, "method": {"name": "r²SCAN+U (U = 1.4 eV on Ti) on a slab", "program": "dft"}, "notes": ["The cut parts a slightly buckled plane of atoms, and a face that ends in the whole plane can have very different values.", "The cut breaks 14.8 Ti–O (1.96 to 2.27 Å) bonds per nm², for the two new faces together.", "In the slab, the orbitals that have a U started from the crystal's own filling. The free atoms were slightly shaken. The outer ions' other fillings weren't searched, and one may lie lower.", "The slab is bare and stoichiometric. A learned potential (PET-OMat) chose its cut and starting positions, from which r²SCAN+U relaxed it.", "The remaining notes are on the crystal's structure and ground state.", "r²SCAN+U can choose the wrong magnetic order, or give one to a crystal that really has none.", "A U can give moments to a compound with one d electron that really has none, as it does the metal SrVO₃, and VO₂, whose ions really pair."], "caution": "Some of these results are doubtful; see the notes after them.", "structure": {"cell": {"a": 3.76, "b": 9.893, "c": 10.068}, "sites": [["Ti", "4c", 0, 0.2018, 0.25], ["Ti", "8f", 0, 0.1275, 0.5601], ["O", "4c", 0, 0.7815, 0.25], ["O", "8f", 0, 0.0531, 0.1209], ["O", "8f", 0, 0.3188, 0.065]], "relaxed_in": "r²SCAN+U (U = 1.4 eV on Ti)", "starting_structure": "a calculated one from the Materials Project", "slab": {"atoms": 128, "thickness_A": 11.1, "surface_cell": {"a": 7.52, "b": 18.03, "gamma": 84.0}}}, "values": {"surface_energy_J_per_m2": null, "ionisation_energy_eV": null, "electron_affinity_eV": null}, "ground_state": {"method": "r²SCAN+U", "program": "dft", "energy_above_hull_meV_per_atom": 11, "magnetic_order": "antiferromagnetic"}, "notes_on_the_results": {"notes": ["The slab, or the cell that it's set against, may not have kept the crystal's state of spins and orbitals. So its figures are unreliable, and none is given as a value.", "The remaining notes are on the crystal's structure and ground state.", "The crystal lies 11 meV per atom above another structure of this formula, one from our own calculations in space group Cmc2_1."], "on_the_method": {"known_error": "None applies, since it gives no value."}}, "run_times": {"this_property": ["The learned potential PET-OMat, first guess at the structure, which DFT may not use (32 atoms): 7 s on 4 vCPUs (Intel Xeon).", "The learned potential PET-OMat, screening and relaxations of candidate slabs, 5 runs: from 13 s (at most 96 atoms) to 7.3 min (at most 200 atoms, 6 faces) on 16 vCPUs (AMD EPYC), summing to 14 min.", "r²SCAN+U relaxation in a fixed cell, 3 runs (spin-polarised): from 7.6 min (32 atoms, 104 k-points, 16 steps) to 46 min (128 atoms, 6 k-points, cell with vacuum, 18 steps) on 16 vCPUs (AMD EPYC), summing to 70 min.", "r²SCAN+U relaxation in a fixed cell, 2 runs (192 atoms, 6 k-points, spin-polarised, cell with vacuum): 47 min (15 steps) and 1.9 h (21 steps) on 32 vCPUs.", "r²SCAN+U single point, 6 runs (spin-polarised): from 17 s (32 atoms, 108 k-points) to 30 min (96 atoms, 24 k-points, cell with vacuum) on 16 vCPUs, summing to 45 min.", "r²SCAN+U single point (192 atoms, 6 k-points, spin-polarised, cell with vacuum): 5.0 min on 32 vCPUs (AMD EPYC).", "r²SCAN+U single point, unfinished (96 atoms, 88 k-points, spin-polarised, cell with vacuum): 30 min on 32 vCPUs (AMD EPYC).", "r²SCAN+U single point with band energies, 2 runs (32 atoms, bands at 1 k-point, spin-polarised): 8 s (24 k-points) and 13 s (48 k-points) on 16 vCPUs (AMD EPYC).", "HSE06 single point with band energies (32 atoms, 24 k-points, bands at 3 k-points, spin-polarised): 99 s on 16 vCPUs (AMD EPYC).", "Together these used 141 vCPU-hours.", "These runs were for 4 cuts of its faces together."]}}